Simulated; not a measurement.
{"material": "In₀.₁₂₅Al₀.₁₈₇₅Ga₀.₆₈₇₅N/GaN on GaN(0001)", "family": "junctions of wurtzite nitrides and oxides", "design": {"substrate": "GaN", "face": "0001", "first": "In0.125Al0.1875Ga0.6875N", "second": "GaN"}, "junction": "In₀.₁₂₅Al₀.₁₈₇₅Ga₀.₆₈₇₅N/GaN on GaN(0001)", "substrate": "GaN", "face": "0001", "method": "VASP 6.6.1, with our DFT code for larger cells. Each layer is strained to the substrate's lattice and relaxed in r²SCAN+rVV10. Its band edges are HSE06's, plus the shift that spin–orbit coupling gives the valence edge in r²SCAN. A superlattice of the two, relaxed in r²SCAN, lines them up. An alloy's conduction edge is the centre of its lowest unfolded valley. For the first layer, our DFT code then relaxed the small cell and several random ones of 256 atoms in r²SCAN+rVV10, under the same strain, and calculated their levels in HSE06. The random cells' mean edges take the place of the small cell's. They are lined up with that cell by the mean potential at their atoms. The two programs' energies are matched at the small cell's highest filled and lowest empty levels, and our DFT code's unfolded weights are scaled to match VASP's in the small cell. The superlattice, the spin–orbit shift and the structures that are shown are the small cell's.", "check_against_measurements": {"summary": "Against ten measured wurtzite junctions, all with GaN or ZnO as one side, changes in the barrier for holes were worse than predicting none. That comes from ScAlN on GaN, which missed a second-hand value (Jin et al., 2020, as quoted by Lonergan et al., 2026) by 0.79 eV. Our DFT code gives the same barrier within 0.01, and the cause is unchecked. Scandium was left out of these rules after that was seen. The other nine missed by 0.07 on average, where their measured barriers average only 0.11 and none is over 0.25, so they miss the bar too. Of four barriers for electrons, two came out at about half the measured value, and one at over twice it. Larger barriers are unchecked, and the gaps weren't scored.", "properties": {"barrier for electrons": {"bar": "missed, with only four measured junctions against the six needed, which were 0.18 eV off on barriers that average 0.33", "least_change_taken_as_resolved": "0.35 eV"}, "barrier for holes": {"bar": "missed, with an error in a change of 0.25 eV, or 0.09 without one junction with scandium, where predicting no change has 0.17 and the bar is half of that", "least_change_taken_as_resolved": "0.35 eV"}}, "failed": {"barrier for holes, counting one junction with scandium, which was then left out of the family": "an error in a change of 0.25 eV, against a bar of 0.09 and 0.17 for predicting no change"}}, "limits": "The atoms are at rest and the interfaces abrupt. Each layer is taken as coherent and uniform, whether or not it could be grown so. This method's gaps are mostly too small, by up to about 0.3 eV in cubic III–V compounds, 0.5 in cubic II–VI ones and 0.9 in ZnO, so it can close a narrow gap that is really open. On this polar face the layers' polarisation gives them fields. The barriers are the steps at the interfaces, without those. In the first layer, the small cell lines indium up in a chain, which tends to lift and split its top valence levels. That is why the edges are from larger cells. The splitting and the structures that are shown, the superlattice's too, have the chain, and aren't the random alloy's. The random cells' standard errors are only from the scatter between them, and their edges aren't known to have converged with their size. The line-up is the mean over two cuts of the alloy's cell, of which the first is shown. The check against measurements was made without the larger cells, so it doesn't test that step.", "definition": "A barrier is the step in energy that a carrier meets in passing from the first layer into the second, as the mean of the superlattice's two interfaces. For electrons it is the second layer's conduction edge less the first's, and for holes the first layer's valence edge less the second's.", "barriers_eV": {"HSE06": {"electrons": 0.153, "holes": 0.013}, "HSE06 with spin–orbit coupling": {"electrons": 0.153, "holes": 0.006}}, "alignment_as_calculated": "of type I, with both carriers in the first layer, though its smaller barrier is near enough to zero for the method's error to change the type", "fields_along_0001_in_the_superlattices_layers_MV_per_cm": [-0.5, 0.8], "first_layer": {"material": "In0.125Al0.1875Ga0.6875N", "cell": "one special quasirandom structure of 32 atoms, and 6 random cells of 256 for its edges", "unstrained_a_by_Vegards_law_A": 3.212, "mean_strain_in_plane_percent": -0.93, "strain_along_growth_axis_percent": 0.73, "mean_tensile_stress_in_plane_GPa": -3.8, "mean_bond_lengths_A": {"Al–N": 1.898, "Ga–N": 1.949, "In–N": 2.089}, "band_gap_eV": {"HSE06": 3.058, "HSE06 with spin–orbit coupling": 3.063}, "standard_errors_of_the_random_cells_mean_eV": {"valence_edge": 0.017, "conduction_edge": 0.006, "gap": 0.022}, "small_cells_HSE06_valleys_above_its_own_conduction_edge_eV": {"Γ": [0.0], "U": [2.14, 2.13, 2.13], "K": [2.91], "M": [3.18, 3.16, 3.16]}, "small_cells_r2SCAN_splitting_of_top_two_valence_bands_by_strain_and_its_low_symmetry_eV": 0.162, "small_cells_own_highest_level_above_the_valence_edge_eV": 0.115, "structure_before_relaxing": {"cell_A": [[6.364, 0.0, 0.0], [-3.182, 5.511, 0.0], [0.0, 0.0, 10.475]], "symbols": ["Ga", "N", "Ga", "N", "Al", "N", "Ga", "N", "Ga", "N", "Ga", "N", "Ga", "N", "Al", "N", "Ga", "N", "Ga", "N", "In", "N", "Ga", "N", "Al", "N", "Ga", "N", "In", "N", "Ga", "N"], "positions_A": [[0.0, 1.837, 1.309], [0.0, 1.837, 3.273], [1.591, 0.919, 3.928], [1.591, 0.919, 0.655], [0.0, 1.837, 6.547], [0.0, 1.837, 8.511], [1.591, 0.919, 9.165], [1.591, 0.919, 5.892], [-1.591, 4.593, 1.309], [-1.591, 4.593, 3.273], [0.0, 3.674, 3.928], [0.0, 3.674, 0.655], [-1.591, 4.593, 6.547], [-1.591, 4.593, 8.511], [0.0, 3.674, 9.165], [0.0, 3.674, 5.892], [3.182, 1.837, 1.309], [3.182, 1.837, 3.273], [4.773, 0.919, 3.928], [4.773, 0.919, 0.655], [3.182, 1.837, 6.547], [3.182, 1.837, 8.511], [4.773, 0.919, 9.165], [4.773, 0.919, 5.892], [1.591, 4.593, 1.309], [1.591, 4.593, 3.273], [3.182, 3.674, 3.928], [3.182, 3.674, 0.655], [1.591, 4.593, 6.547], [1.591, 4.593, 8.511], [3.182, 3.674, 9.165], [3.182, 3.674, 5.892]]}, "structure_after_relaxing": {"cell_A": [[6.364, 0.0, 0.0], [-3.182, 5.511, 0.0], [0.0, 0.0, 10.492]], "symbols": ["Ga", "N", "Ga", "N", "Al", "N", "Ga", "N", "Ga", "N", "Ga", "N", "Ga", "N", "Al", "N", "Ga", "N", "Ga", "N", "In", "N", "Ga", "N", "Al", "N", "Ga", "N", "In", "N", "Ga", "N"], "positions_A": [[0.003, 1.846, 1.308], [0.01, 1.844, 3.239], [1.571, 0.91, 3.918], [1.577, 0.913, 0.655], [-0.007, 1.838, 6.535], [-0.007, 1.88, 8.485], [1.567, 0.914, 9.199], [1.465, 0.888, 5.878], [-1.578, 4.592, 1.306], [-1.575, 4.6, 3.243], [-0.009, 3.665, 3.907], [0.023, 3.684, 0.621], [-1.589, 4.588, 6.543], [-1.558, 4.569, 8.544], [-0.011, 3.661, 9.21], [-0.085, 3.582, 5.861], [3.171, 1.828, 1.314], [3.169, 1.826, 3.272], [4.788, 0.917, 3.865], [4.779, 0.882, 0.72], [3.193, 1.842, 6.576], [3.189, 1.843, 8.698], [4.796, 0.93, 9.265], [4.911, 0.99, 5.788], [1.573, 4.584, 1.298], [1.572, 4.585, 3.204], [3.188, 3.687, 3.847], [3.153, 3.696, 0.73], [1.594, 4.596, 6.593], [1.561, 4.575, 8.716], [3.198, 3.688, 9.276], [3.281, 3.739, 5.759]]}}, "second_layer": {"material": "GaN", "cell": "four atoms", "unstrained_a_by_Vegards_law_A": 3.182, "mean_strain_in_plane_percent": 0.0, "strain_along_growth_axis_percent": -0.0, "mean_tensile_stress_in_plane_GPa": 0.0, "mean_bond_lengths_A": {"Ga–N": 1.947}, "band_gap_eV": {"HSE06": 3.224, "HSE06 with spin–orbit coupling": 3.223}, "HSE06_valleys_above_conduction_edge_eV": {"Γ": [-0.0], "U": [2.18, 2.18, 2.18], "K": [3.11], "M": [3.15, 3.15, 3.15]}, "r2SCAN_splitting_of_top_two_valence_bands_eV": 0.004, "structure_before_relaxing": {"cell_A": [[3.182, 0.0, 0.0], [-1.591, 2.756, 0.0], [0.0, 0.0, 5.181]], "symbols": ["Ga", "N", "Ga", "N"], "positions_A": [[0.0, 1.837, 1.295], [0.0, 1.837, 3.238], [1.591, 0.919, 3.886], [1.591, 0.919, 0.648]]}, "structure_after_relaxing": {"cell_A": [[3.182, 0.0, 0.0], [-1.591, 2.756, 0.0], [0.0, 0.0, 5.181]], "symbols": ["Ga", "N", "Ga", "N"], "positions_A": [[0.0, 1.837, 1.291], [0.0, 1.837, 3.243], [1.591, 0.919, 3.881], [1.591, 0.919, 0.652]]}}, "superlattice_before_relaxing": {"cell_A": [[6.364, 0.0, 0.0], [-3.182, 5.511, 0.0], [0.0, 0.0, 31.28]], "symbols": ["Ga", "N", "Ga", "N", "Al", "N", "Ga", "N", "Ga", "N", "Ga", "N", "Ga", "N", "Al", "N", "Ga", "N", "Ga", "N", "In", "N", "Ga", "N", "Al", "N", "Ga", "N", "In", "N", "Ga", "N", "Ga", "N", "Ga", "N", "Ga", "N", "Ga", "N", "Ga", "N", "Ga", "N", "Al", "N", "Ga", "N", "Ga", "N", "Ga", "N", "Ga", "N", "Ga", "N", "Ga", "N", "Ga", "N", "Ga", "N", "Ga", "N", "Ga", "N", "Ga", "N", "Ga", "N", "Ga", "N", "Ga", "N", "Ga", "N", "Ga", "N", "Ga", "N", "Ga", "N", "Ga", "N", "Ga", "N", "Ga", "N", "Ga", "N", "Ga", "N", "Ga", "N", "Ga", "N"], "positions_A": [[0.003, 1.846, 1.308], [0.01, 1.844, 3.239], [1.571, 0.91, 3.918], [1.577, 0.913, 0.655], [-0.007, 1.838, 6.535], [-0.007, 1.88, 8.485], [1.567, 0.914, 9.199], [1.465, 0.888, 5.878], [-1.578, 4.592, 1.306], [-1.575, 4.6, 3.243], [-0.009, 3.665, 3.907], [0.023, 3.684, 0.621], [-1.589, 4.588, 6.543], [-1.558, 4.569, 8.544], [-0.011, 3.661, 9.21], [-0.085, 3.582, 5.861], [3.171, 1.828, 1.314], [3.169, 1.826, 3.272], [4.788, 0.917, 3.865], [4.779, 0.882, 0.72], [3.193, 1.842, 6.576], [3.189, 1.843, 8.698], [4.796, 0.93, 9.265], [4.911, 0.99, 5.788], [1.573, 4.584, 1.298], [1.572, 4.585, 3.204], [3.188, 3.687, 3.847], [3.153, 3.696, 0.73], [1.594, 4.596, 6.593], [1.561, 4.575, 8.716], [3.198, 3.688, 9.276], [3.281, 3.739, 5.759], [0.003, 1.846, 11.8], [0.01, 1.844, 13.731], [1.571, 0.91, 14.409], [1.577, 0.913, 11.147], [-1.578, 4.592, 11.797], [-1.575, 4.6, 13.735], [-0.009, 3.665, 14.399], [0.023, 3.684, 11.113], [3.171, 1.828, 11.806], [3.169, 1.826, 13.763], [4.788, 0.917, 14.357], [4.779, 0.882, 11.211], [1.573, 4.584, 11.789], [1.572, 4.585, 13.696], [3.188, 3.687, 14.338], [3.153, 3.696, 11.221], [0.0, 1.837, 17.028], [-0.0, 1.837, 18.98], [1.591, 0.919, 19.618], [1.591, 0.919, 16.389], [0.0, 1.837, 22.209], [-0.0, 1.837, 24.161], [1.591, 0.919, 24.799], [1.591, 0.919, 21.57], [0.0, 1.837, 27.39], [-0.0, 1.837, 29.342], [1.591, 0.919, 29.98], [1.591, 0.919, 26.751], [-1.591, 4.593, 17.028], [-1.591, 4.593, 18.98], [-0.0, 3.674, 19.618], [0.0, 3.674, 16.389], [-1.591, 4.593, 22.209], [-1.591, 4.593, 24.161], [-0.0, 3.674, 24.799], [0.0, 3.674, 21.57], [-1.591, 4.593, 27.39], [-1.591, 4.593, 29.342], [-0.0, 3.674, 29.98], [0.0, 3.674, 26.751], [3.182, 1.837, 17.028], [3.182, 1.837, 18.98], [4.773, 0.919, 19.618], [4.773, 0.919, 16.389], [3.182, 1.837, 22.209], [3.182, 1.837, 24.161], [4.773, 0.919, 24.799], [4.773, 0.919, 21.57], [3.182, 1.837, 27.39], [3.182, 1.837, 29.342], [4.773, 0.919, 29.98], [4.773, 0.919, 26.751], [1.591, 4.593, 17.028], [1.591, 4.593, 18.98], [3.182, 3.674, 19.618], [3.182, 3.674, 16.389], [1.591, 4.593, 22.209], [1.591, 4.593, 24.161], [3.182, 3.674, 24.799], [3.182, 3.674, 21.57], [1.591, 4.593, 27.39], [1.591, 4.593, 29.342], [3.182, 3.674, 29.98], [3.182, 3.674, 26.751]]}, "superlattice_after_relaxing": {"cell_A": [[6.364, 0.0, 0.0], [-3.182, 5.511, 0.0], [0.0, 0.0, 31.28]], "symbols": ["Ga", "N", "Ga", "N", "Al", "N", "Ga", "N", "Ga", "N", "Ga", "N", "Ga", "N", "Al", "N", "Ga", "N", "Ga", "N", "In", "N", "Ga", "N", "Al", "N", "Ga", "N", "In", "N", "Ga", "N", "Ga", "N", "Ga", "N", "Ga", "N", "Ga", "N", "Ga", "N", "Ga", "N", "Al", "N", "Ga", "N", "Ga", "N", "Ga", "N", "Ga", "N", "Ga", "N", "Ga", "N", "Ga", "N", "Ga", "N", "Ga", "N", "Ga", "N", "Ga", "N", "Ga", "N", "Ga", "N", "Ga", "N", "Ga", "N", "Ga", "N", "Ga", "N", "Ga", "N", "Ga", "N", "Ga", "N", "Ga", "N", "Ga", "N", "Ga", "N", "Ga", "N", "Ga", "N"], "positions_A": [[0.006, 1.841, 1.286], [0.012, 1.843, 3.228], [1.574, 0.913, 3.909], [1.596, 0.92, 0.65], [-0.004, 1.84, 6.537], [-0.004, 1.883, 8.494], [1.567, 0.915, 9.216], [1.467, 0.889, 5.877], [-1.582, 4.596, 1.29], [-1.575, 4.602, 3.236], [-0.005, 3.667, 3.894], [0.041, 3.697, 0.669], [-1.584, 4.59, 6.548], [-1.555, 4.571, 8.556], [-0.01, 3.662, 9.226], [-0.082, 3.583, 5.857], [3.182, 1.835, 1.307], [3.177, 1.831, 3.27], [4.795, 0.923, 3.869], [4.774, 0.878, 0.683], [3.192, 1.841, 6.582], [3.189, 1.843, 8.71], [4.799, 0.931, 9.272], [4.912, 0.992, 5.795], [1.59, 4.593, 1.303], [1.584, 4.592, 3.208], [3.195, 3.69, 3.855], [3.149, 3.695, 0.687], [1.594, 4.597, 6.597], [1.56, 4.576, 8.726], [3.199, 3.69, 9.282], [3.284, 3.74, 5.771], [-0.003, 1.844, 11.83], [-0.003, 1.839, 13.777], [1.587, 0.917, 14.413], [1.574, 0.913, 11.172], [-1.585, 4.588, 11.824], [-1.591, 4.591, 13.773], [0.003, 3.677, 14.409], [0.021, 3.683, 11.138], [3.176, 1.833, 11.812], [3.175, 1.833, 13.767], [4.766, 0.906, 14.394], [4.78, 0.883, 11.221], [1.577, 4.586, 11.798], [1.579, 4.587, 13.704], [3.168, 3.676, 14.391], [3.152, 3.698, 11.228], [-0.007, 1.834, 17.001], [-0.005, 1.835, 18.957], [1.588, 0.917, 19.599], [1.586, 0.916, 16.364], [-0.002, 1.835, 22.201], [-0.001, 1.835, 24.156], [1.59, 0.917, 24.802], [1.588, 0.917, 21.556], [-0.002, 1.837, 27.398], [-0.002, 1.838, 29.353], [1.594, 0.919, 29.984], [1.591, 0.918, 26.758], [-1.598, 4.589, 17.001], [-1.596, 4.59, 18.957], [-0.004, 3.672, 19.602], [-0.002, 3.673, 16.361], [-1.594, 4.592, 22.201], [-1.592, 4.592, 24.156], [-0.001, 3.673, 24.798], [-0.003, 3.672, 21.558], [-1.591, 4.59, 27.398], [-1.591, 4.589, 29.354], [0.006, 3.677, 29.995], [-0.0, 3.673, 26.753], [3.178, 1.836, 16.998], [3.179, 1.836, 18.956], [4.769, 0.917, 19.603], [4.768, 0.912, 16.352], [3.179, 1.835, 22.201], [3.18, 1.835, 24.156], [4.772, 0.917, 24.798], [4.77, 0.917, 21.558], [3.184, 1.838, 27.397], [3.188, 1.84, 29.354], [4.774, 0.914, 30.0], [4.773, 0.918, 26.752], [1.587, 4.591, 17.006], [1.587, 4.591, 18.961], [3.178, 3.672, 19.603], [3.174, 3.674, 16.351], [1.588, 4.591, 22.201], [1.59, 4.591, 24.156], [3.181, 3.673, 24.797], [3.179, 3.672, 21.558], [1.592, 4.592, 27.392], [1.595, 4.593, 29.344], [3.18, 3.676, 30.003], [3.183, 3.673, 26.751]]}, "run_times": ["r²SCAN+rVV10 relaxation of the 32-atom cell in our DFT code (32 atoms): 30 s on 16 vCPUs (Intel Xeon).", "HSE06 levels of the 32-atom cell in our DFT code (32 atoms): 61 s on 16 vCPUs (Intel Xeon).", "r²SCAN+rVV10 relaxation of a random cell of 256 atoms in our DFT code, 6 runs (256 atoms): 154 to 571 s each on 32 vCPUs (AMD EPYC, Intel Xeon).", "HSE06 levels of a random cell of 256 atoms in our DFT code, 6 runs (256 atoms): 142 to 353 s each on 32 vCPUs (AMD EPYC, Intel Xeon)."]}